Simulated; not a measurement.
{"formula": "CaZn5", "space_group": "P6/mmm", "property": "electric field gradients and quadrupole couplings", "method": {"name": "r²SCAN", "program": "dft", "known_error": "In our tests on 74 crystals, 83 quadrupole couplings of various elements lay typically 10% from the measured ones, and within 25% four times in five, though small ones can be far off."}, "notes": ["The gradients are for atoms at rest. Vzz is the tensor's principal value of largest size. A coupling is the size of eQVzz/h, for the isotope's tabulated quadrupole moment Q (Stone, IAEA, INDC(NDS)-0833, 2021). A site's number counts its element's sites in the structure's order."], "caution": "Some of these results are doubtful; see the notes after them.", "structure": {"cell": {"a": 5.317, "c": 4.169}, "sites": [["Ca", "1a", 0, 0, 0], ["Zn", "2c", "1/3", "2/3", 0], ["Zn", "3g", 0.5, 0, 0.5]], "relaxed_in": "r²SCAN", "starting_structure": "a calculated one from the Materials Project"}, "values": {"sites": {"Ca": {"Vzz_1e21_V_per_m2": 0.88, "asymmetry": 0.0, "isotope": "43Ca", "quadrupole_coupling_size_MHz": 0.87, "highest_NQR_line_MHz": 0.186}, "Zn1": {"Vzz_1e21_V_per_m2": -3.73, "asymmetry": 0.0, "Vzz_axis": "along c", "isotope": "67Zn", "quadrupole_coupling_size_MHz": 11.0, "highest_NQR_line_MHz": 3.3}, "Zn2": {"Vzz_1e21_V_per_m2": -1.43, "asymmetry": 0.38, "Vzz_axis": "along c", "isotope": "67Zn", "quadrupole_coupling_size_MHz": 4.23, "highest_NQR_line_MHz": 1.23}}}, "ground_state": {"method": "r²SCAN", "program": "dft", "energy_above_hull_meV_per_atom": 0, "magnetic_order": "none"}, "notes_on_the_results": {"notes": ["At Zn2, a coarser mesh of k-points changes the gradient by 8%.", "At Ca, a coarser mesh of k-points may change the gradient by up to a quarter, or by 0.04 × 10²¹ V/m² where it is small."]}, "run_times": {"this_property": ["r²SCAN single point with electric field gradients (6 atoms, 5,120 k-points): 7 s on 16 vCPUs (AMD EPYC).", "r²SCAN single point with electric field gradients (6 atoms, 2,160 k-points): 14 s on 4 vCPUs (AMD EPYC).", "Together these used 2.8 vCPU-minutes."]}}